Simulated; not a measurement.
{"formula": "Sr12Bi4PN3", "space_group": "Im-3m", "property": "phonon-limited carrier mobility", "of": {"carriers": "electrons"}, "method": {"name": "An attempt at the Boltzmann equation with all phonons and electron–phonon matrix elements in PBEsol at the structure given", "program": "ABINIT 10.8.3"}, "notes": ["The remaining notes are on the crystal's structure and ground state.", "The ground state's two gaps alone don't show whether spin–orbit coupling has inverted the bands.", "Without spin–orbit coupling, the gap in r²SCAN+rVV10 of a compound of Pb, Bi or Po can be far wider than the real one, as it is in PbTe and Bi₂Te₃.", "With spin–orbit coupling a gap in r²SCAN+rVV10 is usually too narrow, unless the bands are inverted, so it needn't be nearer the real one than the gap without."], "caution": "Some of these results are doubtful; see the notes after them.", "values": {"drift_mobility_300K_cm2_per_V_s": null}, "structure": {"cell": {"a": 10.656}, "sites": [["Sr", "12d", 0.25, 0, 0.5], ["Sr", "12e", 0.2653, 0, 0], ["Bi", "8c", 0.25, 0.25, 0.25], ["P", "2a", 0, 0, 0], ["N", "6b", 0, 0.5, 0.5]], "relaxed_in": "r²SCAN+rVV10", "starting_structure": "a calculated one from the Alexandria database"}, "ground_state": {"method": "r²SCAN+rVV10", "program": "our DFT code", "energy_above_hull_meV_per_atom": 39, "magnetic_order": "none"}, "notes_on_the_results": {"notes": ["No value is given, since we calculate the scattering in PBEsol, in which this crystal's valence and conduction bands overlap or lie under 0.1 eV apart, or else meet once spin–orbit coupling is added."], "on_the_method": {"known_error": "It leaves out defects, dopants, polarons and two-phonon scattering, and our tests, in which ten mobilities came out 0.7 to 3.2 times those measured, had no run that failed a check, as this one did."}}, "run_times": {"this_property": ["ABINIT, PBEsol search for band valleys with its ground state (20 atoms): 51 min on 32 vCPUs (AMD EPYC)."]}}